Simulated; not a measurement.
{"material": "amorphous Si₆₁La₃₀B₉ oxide", "nominal_atomic_percent": {"B": 3.21, "La": 10.7, "O": 64.35, "Si": 21.75}, "how_its_cells_were_made": "The learned potential PET-MAD-S 1.6 cooled 6 melts of about 101 atoms (starting temperature 3700 to 4500 K) at 100 to 120 K/ps, with its pressure corrected to DFT's, to 45% of their starting temperature, and then to 300 K in a few ps. VASP, in r²SCAN+rVV10 without spin, then relaxed each glass's atoms and volume at 0 K. Springs kept the hot anions from pairing. So fast a quench leaves more disorder than a real glass has, and the composition may really crystallise or unmix.", "cell": "Number 2 of 6. One cell's values scatter about the glass's.", "atoms_in_the_cell": {"B": 3, "La": 11, "O": 65, "Si": 22}, "structure": {"method": "A learned potential's quench, last relaxed in r²SCAN+rVV10 by our DFT code.", "cubic_cell_side_angstrom": 11.361, "positions_angstrom": {"B": [[5.11, 6.67, 4.74], [5.34, 0.0, 3.29], [3.2, 2.94, 5.14]], "La": [[1.94, 10.82, 9.41], [7.31, 5.37, 3.08], [10.15, 1.64, 3.08], [2.8, 5.11, 10.58], [6.27, 3.92, 10.98], [9.8, 5.57, 9.36], [4.51, 8.7, 11.32], [8.38, 9.52, 9.91], [8.26, 7.18, 6.34], [3.17, 2.73, 2.02], [10.18, 9.28, 3.27]], "O": [[8.34, 1.41, 8.02], [2.18, 6.63, 3.3], [5.75, 1.25, 2.94], [1.37, 1.3, 2.19], [2.9, 6.77, 7.82], [4.06, 11.07, 2.81], [0.98, 8.56, 8.03], [0.85, 6.19, 9.37], [1.59, 9.99, 2.61], [6.08, 10.49, 4.01], [9.68, 5.13, 7.11], [8.96, 7.32, 2.26], [4.29, 10.67, 10.25], [3.74, 6.45, 1.01], [0.01, 5.31, 3.05], [11.28, 0.05, 4.54], [1.78, 10.88, 0.22], [7.22, 10.55, 0.34], [3.79, 8.54, 2.43], [1.07, 5.49, 5.44], [8.81, 5.39, 4.79], [3.66, 9.23, 7.19], [7.84, 5.54, 0.72], [4.05, 3.13, 4.15], [10.67, 3.49, 5.18], [4.28, 0.17, 5.95], [9.18, 7.52, 10.87], [4.43, 1.0, 8.41], [1.82, 3.03, 4.88], [3.53, 2.62, 6.46], [6.37, 6.47, 5.1], [6.08, 2.04, 6.7], [8.57, 11.13, 3.29], [6.57, 10.62, 8.79], [10.72, 9.96, 6.56], [7.56, 1.83, 1.15], [3.01, 9.56, 4.72], [11.19, 1.2, 6.97], [10.78, 10.98, 1.67], [9.67, 8.06, 8.07], [1.49, 4.39, 1.05], [1.78, 10.98, 6.58], [2.64, 8.08, 10.03], [3.98, 3.41, 11.32], [10.46, 3.29, 1.62], [5.91, 3.65, 1.99], [8.24, 3.5, 9.76], [11.32, 7.65, 4.39], [6.13, 1.28, 10.45], [1.55, 1.64, 9.01], [6.33, 8.0, 10.19], [8.31, 3.06, 6.07], [4.11, 7.16, 5.53], [10.49, 2.64, 9.05], [5.49, 7.44, 7.75], [7.8, 0.39, 5.69], [7.59, 6.27, 8.59], [5.17, 5.68, 9.78], [10.51, 5.71, 0.61], [10.74, 10.2, 9.22], [0.86, 3.61, 7.33], [8.2, 9.17, 4.97], [4.82, 6.34, 3.41], [7.94, 2.95, 3.44], [8.78, 0.93, 10.45]], "Si": [[9.35, 4.25, 5.8], [0.76, 6.32, 4.06], [7.65, 1.7, 6.6], [3.07, 9.81, 3.16], [9.09, 6.61, 0.83], [5.42, 0.14, 9.42], [0.4, 2.23, 8.11], [3.19, 10.34, 6.1], [4.05, 7.64, 7.08], [11.32, 4.62, 1.57], [3.54, 6.89, 2.53], [6.8, 2.39, 2.49], [7.41, 0.72, 11.35], [1.01, 11.21, 1.58], [0.21, 11.27, 6.08], [8.96, 2.14, 9.33], [6.16, 6.79, 9.12], [0.79, 3.93, 5.74], [1.77, 7.39, 8.84], [10.83, 9.18, 7.99], [7.66, 10.63, 4.52], [4.59, 1.48, 6.88]]}}, "density": {"method": "The volume that VASP's r²SCAN+rVV10 gave after the learned potential's quench.", "known_error": "It was 4% from the measured density (root mean square) in 45 oxide glasses and dense films.", "g_per_cm3": 3.64}, "thermal_conductivity": {"method": "Calculated by the harmonic theory of Allen and Feldman, in r²SCAN+rVV10 without spin, by our plane-wave PAW DFT code. That relaxed the cell's atoms again at its volume, to 0.003 eV/Å, and found its force constants by perturbation theory, at 500 eV and Γ. They were interpolated to 4×4×4 wavevectors, with the long-ranged forces of the Born charges. A mode's diffusivity sums its couplings to the others by the heat flux, and we gave that sum's delta function a Gaussian's standard deviation of 1.3 meV, which is four spacings of the lower half of the modes. The modes have Bose–Einstein statistics, and the structure is frozen at every temperature. Anharmonicity, the long free paths of sound waves, any electrons' heat and a film's interfaces are left out.", "known_error": "It usually reads low, and it failed its check on films. For about 55 bulk oxide glasses at room temperature, it gave a median 0.8 of the measured value, and 0.65 to 1.1 for eight in ten. About a quarter of those were measured as diffusivities, which we multiplied by our own heat capacities. For 19 oxide and nitride films the median was 0.8 too, but that range was 0.5 to 1.6, and it predicted the changes between one laboratory's films no better than assuming none. In–Zn and In–Ga–Zn oxides read 0.45 to 0.75, and no oxide of Hf or Zr could be checked. Other temperatures are nearly unchecked, and the cold values can be much lower still, as Si₃N₄'s was at 100 K.", "cautions": ["Some of these results are doubtful; see the notes after them."], "at_300_k_w_per_m_k": 0.642, "along_x_y_and_z_at_300_k_w_per_m_k": [0.724, 0.587, 0.615], "by_temperature_w_per_m_k": {"100 K": 0.37, "150 K": 0.476, "200 K": 0.549, "250 K": 0.602, "300 K": 0.642, "400 K": 0.697, "500 K": 0.731, "600 K": 0.754}, "notes_on_the_results": {"cautions": ["In this cell, some interpolated modes away from Γ are imaginary, and are left out."]}}, "dielectric_response": {"method": "Perturbation theory in r²SCAN+rVV10 by our DFT code, on a shifted 2×2×2 mesh, with the ions' part from the harmonic modes at Γ. One soft mode can dominate that part in a cell.", "known_error": "These weren't themselves checked against measurements. In 356 oxide cells both constants were a median 2% above those of a method in VASP, whose static constant erred by about 25% against measured oxides. That one was 1.6 to 1.8 times too high for five of nine films with much La or Zr, and only 0.4 to 0.6 of the four highest measured constants, those of Nb₂O₅, SrTa₂O₆, LaLuO₃ and a bismuth borate.", "electronic_dielectric_constant": 2.78, "static_dielectric_constant": 9.93, "mean_born_charges_e": {"B": 2.27, "La": 3.91, "O": -1.87, "Si": 3.26}}, "run_times": ["r²SCAN+rVV10 relaxation, perturbation theory with a field and Allen–Feldman sums in our DFT code (101 atoms): 589 s on 16 vCPUs (AMD EPYC)."]}